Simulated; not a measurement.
{"material": "amorphous Ti₀.₇Si₀.₃O₁.₄₅N₀.₃₆ on Si", "family": "amorphous insulators on silicon, germanium and other cubic channels", "design": {"channel": "Si", "host": "Ti", "guest": "Si", "share": 0.3, "nitrogen": 0.2}, "what": "one cell of amorphous Ti₀.₇Si₀.₃O₁.₄₅N₀.₃₆", "formula": "Ti28N14O59Si12", "method": "Quenched from the melt with the learned potential PET-MAD, which also gave the vibrations, and relaxed with its cell in r²SCAN (our DFT code). The gap with vibrations is from one snapshot, so its difference from the gap at rest is noisy. A gap is at Γ. It passes over one filled level for every 20 anions, and up to as many empty ones that are spread over fewer than ten atoms. The number of empty levels that are passed over is 3 in r²SCAN, 0 in HSE06, and in dielectric-dependent PBE0 0 at rest and 0 in the snapshot. So those four gaps may not all end on the same level. With no empty level passed over in each, and the same filled ones, the gaps would be 2.57, 3.58, 4.24 and 4.25 eV. Our DFT code is version 0.2.0, and VASP is version 6.6.1, in our patched build r10. PET-MAD gives forces in two ways, as the gradient of its energy and by a quicker direct prediction, which needn't agree with it. This cell was quenched with the gradient, and the glasses in the method's own check against measurements with the direct forces. The optical permittivity is from r²SCAN in VASP.", "check_against_measurements": {"summary": "This method failed its check, against internal photoemission from one group on 12 channels and photoemission from seven groups on silicon. Between channels, a change in the insulator's conduction edge over the channel's valence edge was 0.68 eV off (root mean square), where 0.5 was allowed and predicting no change gives 0.70. A change of insulator was 0.69 eV off for electrons, against 0.64, and 0.87 for holes, against 0.92. Without silica, both were about twice as far off as predicting no change. Against internal photoemission, the conduction edges of insulators other than silica lay 0.5 eV too low on silicon, on average, and 0.5 eV too high on germanium. Barriers for holes were 0.7 eV too high on average, and Al₂O₃'s and HfO₂'s on silicon 0.9 to 2.3 eV too high. Nine of the alloy channels weren't compared, SiGe among them. The channel's gap, which the barrier for electrons subtracts, is unchecked, as are the density, the permittivity and the bonds.", "properties": {}}, "caveats": ["By our own rule, a cell is partly crystallised if its cations' strongest Bragg peak is over half a perfect crystal's. Glassy ones have 0.15 to 0.4 of it, and some lie between.", "The hybrid's gaps of these glasses can miss those of real films by about 2 eV either way. Silica's is 9.9 eV against a measured 8.9 (Afanas'ev and Stesmans, 2000)."], "quench_ps": 13.8, "partly_crystallised": false, "density_g_cm3": 2.987, "optical_permittivity_zz": 4.201, "gap_ev": {"r2scan": 2.817, "hse06": 3.577, "dielectric_dependent_pbe0": 4.238, "dielectric_dependent_pbe0_with_vibrations": 4.252}, "cations": {"Si": {"anions_around": 4.0, "median_bond_angstrom": 1.646}, "Ti": {"anions_around": 4.929, "median_bond_angstrom": 1.897}}, "largest_force_left_ev_angstrom": 0.053, "structure_from_learned_potential": {"lattice_angstrom": [[11.641, 0.0, 0.0], [0.0, 11.641, 0.0], [0.0, 0.0, 11.641]], "sites_fractional": [["O", 0.9616, 0.8573, 0.5241], ["O", 0.8459, 0.9514, 0.6812], ["O", 0.7402, 0.8003, 0.4274], ["O", 0.395, 0.4151, 0.634], ["Ti", 0.2863, 0.4769, 0.3056], ["Ti", 0.5823, 0.8625, 0.9238], ["Si", 0.9319, 0.3254, 0.205], ["Ti", 0.2689, 0.388, 0.5405], ["O", 0.292, 0.6721, 0.6489], ["O", 0.88, 0.6639, 0.8641], ["N", 0.2654, 0.7904, 0.0432], ["Ti", 0.5576, 0.3721, 0.2072], ["O", 0.3842, 0.751, 0.4511], ["N", 0.6463, 0.7104, 0.9086], ["O", 0.6713, 0.244, 0.9613], ["Ti", 0.3451, 0.3507, 0.0138], ["Si", 0.4611, 0.4272, 0.757], ["O", 0.8095, 0.8511, 0.9672], ["O", 0.171, 0.7695, 0.485], ["Si", 0.7217, 0.1792, 0.2696], ["O", 0.2394, 0.8592, 0.2576], ["Ti", 0.0967, 0.209, 0.6509], ["O", 0.6688, 0.073, 0.1981], ["Ti", 0.8801, 0.2625, 0.455], ["O", 0.0597, 0.2417, 0.8011], ["O", 0.7493, 0.3176, 0.5292], ["Ti", 0.0344, 0.1193, 0.1959], ["O", 0.6296, 0.8525, 0.6146], ["O", 0.2676, 0.5513, 0.4637], ["O", 0.0103, 0.9498, 0.8389], ["O", 0.1248, 0.3716, 0.6341], ["N", 0.983, 0.1181, 0.0374], ["O", 0.9946, 0.6343, 0.4793], ["Ti", 0.6631, 0.2549, 0.6365], ["O", 0.8049, 0.6383, 0.0689], ["N", 0.2647, 0.4603, 0.1183], ["N", 0.0124, 0.8778, 0.0966], ["O", 0.9854, 0.2446, 0.3111], ["O", 0.9704, 0.1991, 0.5654], ["Ti", 0.2725, 0.0483, 0.588], ["Ti", 0.9356, 0.958, 0.9709], ["Ti", 0.7238, 0.3484, 0.8689], ["O", 0.6653, 0.4893, 0.1655], ["Ti", 0.5282, 0.0056, 0.1748], ["O", 0.664, 0.4833, 0.9226], ["O", 0.2698, 0.6151, 0.8877], ["O", 0.4781, 0.9353, 0.3018], ["O", 0.3854, 0.3769, 0.8608], ["Ti", 0.199, 0.6902, 0.7701], ["O", 0.2227, 0.838, 0.8172], ["Ti", 0.2934, 0.6341, 0.0421], ["Ti", 0.5497, 0.9737, 0.6731], ["Ti", 0.1064, 0.4814, 0.1236], ["O", 0.8705, 0.3172, 0.9401], ["N", 0.9181, 0.467, 0.1834], ["O", 0.4312, 0.8532, 0.8892], ["O", 0.1836, 0.0819, 0.1749], ["Ti", 0.0823, 0.2511, 0.9701], ["Si", 0.786, 0.7148, 0.955], ["O", 0.1237, 0.6358, 0.0932], ["Ti", 0.3459, 0.8777, 0.3611], ["Ti", 0.506, 0.6154, 0.1925], ["O", 0.6108, 0.7165, 0.251], ["Si", 0.0356, 0.765, 0.4454], ["O", 0.8128, 0.0647, 0.9132], ["N", 0.2364, 0.2227, 0.0029], ["O", 0.77, 0.2304, 0.7498], ["Ti", 0.1365, 0.7916, 0.1548], ["O", 0.363, 0.6585, 0.2071], ["N", 0.8117, 0.6169, 0.3022], ["O", 0.0414, 0.7609, 0.711], ["Ti", 0.7775, 0.8265, 0.5733], ["Si", 0.2753, 0.096, 0.0678], ["O", 0.4036, 0.0829, 0.1196], ["O", 0.052, 0.304, 0.1283], ["Si", 0.9401, 0.8748, 0.2289], ["O", 0.9553, 0.0086, 0.2721], ["N", 0.287, 0.3501, 0.3913], ["O", 0.09, 0.5656, 0.7536], ["O", 0.7916, 0.1505, 0.3857], ["Ti", 0.045, 0.4181, 0.7814], ["Si", 0.2978, 0.8736, 0.9291], ["Ti", 0.9298, 0.6286, 0.7259], ["Si", 0.795, 0.5477, 0.1742], ["Si", 0.7398, 0.7437, 0.3014], ["Ti", 0.9556, 0.5448, 0.3522], ["O", 0.9036, 0.4638, 0.7443], ["O", 0.1176, 0.5053, 0.2854], ["N", 0.6244, 0.9776, 0.8166], ["O", 0.2895, 0.9978, 0.4477], ["Si", 0.5699, 0.5868, 0.9118], ["O", 0.4639, 0.4831, 0.281], ["N", 0.8127, 0.2462, 0.173], ["Ti", 0.0083, 0.9131, 0.6851], ["N", 0.4701, 0.317, 0.0958], ["N", 0.6376, 0.0989, 0.6306], ["O", 0.4782, 0.5963, 0.0246], ["O", 0.3921, 0.0005, 0.6687], ["Si", 0.2798, 0.6835, 0.5113], ["O", 0.8048, 0.8411, 0.2226], ["O", 0.12, 0.0303, 0.6457], ["O", 0.086, 0.4142, 0.9403], ["O", 0.5847, 0.3554, 0.7415], ["Ti", 0.7514, 0.0599, 0.7628], ["O", 0.2507, 0.206, 0.5897], ["O", 0.2653, 0.0047, 0.9624], ["Ti", 0.819, 0.1931, 0.0161], ["O", 0.816, 0.6926, 0.639], ["O", 0.568, 0.8994, 0.0728], ["O", 0.4985, 0.5577, 0.7945], ["O", 0.918, 0.4156, 0.4232], ["O", 0.6154, 0.2632, 0.3034], ["N", 0.0232, 0.778, 0.3008]]}, "structure_after_r2scan": {"lattice_angstrom": [[11.061, 0.057, 0.104], [0.057, 12.069, 0.091], [0.104, 0.091, 11.734]], "sites_fractional": [["O", 0.946, 0.8424, 0.5265], ["O", 0.8369, 0.9469, 0.6798], ["O", 0.7233, 0.7781, 0.4389], ["O", 0.3997, 0.4337, 0.6355], ["Ti", 0.2885, 0.4868, 0.2962], ["Ti", 0.5947, 0.8557, 0.9294], ["Si", 0.9235, 0.3271, 0.2003], ["Ti", 0.2695, 0.4419, 0.538], ["O", 0.3052, 0.6798, 0.6424], ["O", 0.9032, 0.6731, 0.8767], ["N", 0.2737, 0.782, 0.0445], ["Ti", 0.5709, 0.3598, 0.1934], ["O", 0.3993, 0.7732, 0.4469], ["N", 0.6546, 0.7032, 0.9118], ["O", 0.6626, 0.2431, 0.9521], ["Ti", 0.3373, 0.3484, 0.0079], ["Si", 0.4619, 0.4352, 0.759], ["O", 0.801, 0.8516, 0.9725], ["O", 0.1714, 0.778, 0.4885], ["Si", 0.7136, 0.1761, 0.2605], ["O", 0.2557, 0.8615, 0.2506], ["Ti", 0.1002, 0.237, 0.6445], ["O", 0.6983, 0.0801, 0.1618], ["Ti", 0.8729, 0.2588, 0.4491], ["O", 0.0635, 0.2561, 0.7984], ["O", 0.7324, 0.3051, 0.5243], ["Ti", 0.037, 0.1207, 0.1974], ["O", 0.616, 0.858, 0.6211], ["O", 0.28, 0.5792, 0.4505], ["O", 0.0042, 0.939, 0.8429], ["O", 0.128, 0.3858, 0.6297], ["N", 0.9812, 0.1156, 0.0442], ["O", 0.9995, 0.6309, 0.4727], ["Ti", 0.658, 0.2506, 0.6464], ["O", 0.8184, 0.6469, 0.0771], ["N", 0.2629, 0.4562, 0.1145], ["N", 0.0121, 0.8757, 0.1001], ["O", 0.9762, 0.2446, 0.3041], ["O", 0.9734, 0.2032, 0.5561], ["Ti", 0.2598, 0.0369, 0.5862], ["Ti", 0.9336, 0.9578, 0.9758], ["Ti", 0.7337, 0.3468, 0.8673], ["O", 0.6651, 0.4991, 0.1629], ["Ti", 0.5433, 0.0112, 0.161], ["O", 0.6747, 0.4777, 0.9261], ["O", 0.2723, 0.6179, 0.8877], ["O", 0.4979, 0.9584, 0.2966], ["O", 0.3728, 0.3862, 0.8573], ["Ti", 0.2054, 0.692, 0.7666], ["O", 0.2194, 0.8309, 0.8232], ["Ti", 0.2967, 0.6301, 0.0392], ["Ti", 0.5388, 0.9716, 0.6895], ["Ti", 0.0984, 0.4867, 0.1147], ["O", 0.8746, 0.3005, 0.9468], ["N", 0.919, 0.4653, 0.1837], ["O", 0.4384, 0.8504, 0.886], ["O", 0.1936, 0.0828, 0.1739], ["Ti", 0.07, 0.2464, 0.9693], ["Si", 0.7964, 0.7171, 0.9619], ["O", 0.1197, 0.6358, 0.0945], ["Ti", 0.3593, 0.8945, 0.3549], ["Ti", 0.5112, 0.6009, 0.1937], ["O", 0.6035, 0.7092, 0.2533], ["Si", 0.0328, 0.7618, 0.4459], ["O", 0.8096, 0.0651, 0.9204], ["N", 0.2347, 0.2153, 0.9937], ["O", 0.7775, 0.2279, 0.7486], ["Ti", 0.141, 0.7889, 0.1591], ["O", 0.3532, 0.6361, 0.2135], ["N", 0.8152, 0.6174, 0.303], ["O", 0.0453, 0.7514, 0.7071], ["Ti", 0.7685, 0.8171, 0.5774], ["Si", 0.2795, 0.093, 0.0578], ["O", 0.4193, 0.0871, 0.097], ["O", 0.0477, 0.3006, 0.1235], ["Si", 0.9388, 0.8794, 0.2341], ["O", 0.9546, 0.0096, 0.2697], ["N", 0.2851, 0.3762, 0.4061], ["O", 0.0988, 0.5638, 0.7491], ["O", 0.7807, 0.1493, 0.3771], ["Ti", 0.051, 0.4246, 0.7912], ["Si", 0.2988, 0.8678, 0.9311], ["Ti", 0.9305, 0.6291, 0.7357], ["Si", 0.7991, 0.554, 0.1761], ["Si", 0.735, 0.738, 0.309], ["Ti", 0.9573, 0.5363, 0.3574], ["O", 0.8982, 0.468, 0.7659], ["O", 0.1164, 0.5094, 0.2821], ["N", 0.6284, 0.9724, 0.825], ["O", 0.2906, 0.0032, 0.4418], ["Si", 0.5793, 0.5822, 0.9147], ["O", 0.471, 0.4676, 0.2714], ["N", 0.7872, 0.2706, 0.1727], ["Ti", 0.001, 0.9007, 0.6882], ["N", 0.4772, 0.3273, 0.0802], ["N", 0.6269, 0.0991, 0.6478], ["O", 0.4814, 0.5925, 0.0269], ["O", 0.3733, 0.9852, 0.6775], ["Si", 0.2926, 0.7032, 0.5067], ["O", 0.7971, 0.8424, 0.2383], ["O", 0.1058, 0.0024, 0.6355], ["O", 0.0861, 0.4164, 0.9452], ["O", 0.5874, 0.3582, 0.7475], ["Ti", 0.7518, 0.0585, 0.7658], ["O", 0.2472, 0.1867, 0.6048], ["O", 0.2628, 0.9937, 0.9668], ["Ti", 0.798, 0.1845, 0.0238], ["O", 0.8076, 0.6913, 0.6565], ["O", 0.5691, 0.893, 0.0764], ["O", 0.5053, 0.5573, 0.7993], ["O", 0.9127, 0.4094, 0.4236], ["O", 0.5802, 0.23, 0.281], ["N", 0.0275, 0.7868, 0.304]]}, "run_times": ["r²SCAN and HSE06 on the channel's crystal in our DFT code (8 atoms): 26 s on 16 vCPUs (Intel Xeon).", "melt and quench of the insulator on the channel with PET-MAD, 10 runs (224 atoms): 439 to 985 s each on 16 vCPUs (AMD EPYC, Intel Xeon).", "r²SCAN relaxation of the stack in our DFT code, 10 runs (224 atoms): 109 to 257 s each on 16 vCPUs (AMD EPYC, Intel Xeon).", "melt, quench and vibrations of the glass with PET-MAD, on its energy's gradient, 6 runs (113 atoms): 3,133 to 3,794 s each on 4 vCPUs (AMD EPYC).", "r²SCAN relaxation of the glass in our DFT code, 6 runs (113 atoms): 239 to 993 s each on 16 vCPUs (AMD EPYC, Intel Xeon).", "levels of the glass in our DFT code, once with HSE06 and twice with dielectric-dependent PBE0, 6 runs (113 atoms): 463 to 808 s each on 16 vCPUs (Intel Xeon)."]}